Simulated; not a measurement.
{"formula": "Bi2MoO6", "space_group": "Cmce", "property": "phonon spectrum", "method": {"name": "harmonic phonons by finite displacements in r²SCAN", "program": "Our DFT code for the forces and phonopy 4.13 for the interpolation, with our own scripts for the force constants and sums", "known_error": "In our tests of r²SCAN, 11 of 136 crystals with a measured structure had an imaginary mode, and in 7 crystals whose lowest mode was at 20i to 73i cm⁻¹, VASP's lay within 9 cm⁻¹ of it."}, "notes": ["The force constants are from frozen waves at 6 distinct wavevectors, on a superlattice that is at least 10 Å across.", "The LO–TO splitting is from Born charges and ε∞ found by perturbation theory in our DFT code with r²SCAN.", "The zone's boundary is listed only where a wave doubles the cell.", "The dispersion's lines are in the reciprocal axes of the conventional cell, and run from Γ up to the wave that doubles the primitive cell. A point with * is interpolated, which is least sure for the lowest branches, and can make a real mode imaginary. At ζ = 0 the longitudinal modes have their shift for that direction.", "A negative frequency is an imaginary one.", "Wavevectors q are in the reciprocal axes of the conventional cell. After ≡ comes the shortest equivalent one.", "The vibrations are calculated without spin–orbit coupling, which can shift them with such heavy atoms.", "The remaining notes are on the crystal's structure and ground state.", "A real form can lie above another if it is made at high pressure or temperature. DFT can also misrank two forms, as r²SCAN puts rutile above anatase, and hcp Co above bcc."], "caution": "Some of these results are doubtful; see the notes after them.", "values": {"has_imaginary_modes": true, "most_imaginary_frequency_cm-1": -362, "most_imaginary_at": "Γ", "highest_frequency_cm-1": 921, "optical_frequencies_at_gamma_cm-1": [-362, -343, -73, -26, 31, 45, 53, 67, 67, 77, 92, 97, 104, 134, 158, 161, 171, 175, 180, 184, 233, 239, 242, 254, 282, 296, 305, 309, 333, 336, 340, 342, 354, 374, 374, 399, 427, 430, 435, 454, 479, 482, 494, 502, 545, 547, 593, 601, 674, 732, 921], "frequencies_at_zone_boundary_cm-1": {"q = (1, 0, 0) ≡ (0, 1, 0)": [-360, -341, -73, -32, -17, 14, 41, 57, 71, 72, 73, 75, 95, 101, 103, 106, 133, 149, 158, 175, 177, 185, 193, 208, 246, 259, 260, 266, 268, 309, 328, 335, 339, 343, 347, 369, 373, 411, 418, 432, 432, 449, 474, 479, 494, 524, 526, 548, 563, 579, 611, 732, 762, 921], "q = (1/2, 1/2, 1/2)": [-302, -302, 48, 48, 56, 56, 60, 60, 78, 78, 93, 93, 113, 113, 134, 134, 145, 145, 148, 148, 212, 212, 240, 240, 273, 273, 331, 331, 371, 371, 374, 374, 384, 384, 402, 402, 402, 402, 436, 436, 447, 447, 475, 475, 488, 488, 491, 491, 590, 590, 602, 602, 864, 864], "q = (0, 0, 1/2)": [-180, -180, 51, 51, 52, 52, 60, 60, 84, 84, 86, 86, 106, 106, 135, 135, 151, 151, 161, 161, 196, 196, 245, 245, 251, 251, 287, 287, 290, 290, 367, 367, 373, 373, 393, 393, 394, 394, 407, 407, 438, 438, 472, 472, 486, 486, 552, 552, 575, 575, 638, 638, 873, 873], "q = (1, 0, 1/2) ≡ (0, 1, 1/2)": [-175, -175, 35, 35, 44, 44, 65, 65, 87, 87, 91, 91, 108, 108, 130, 130, 155, 155, 162, 162, 191, 191, 215, 215, 252, 252, 283, 283, 294, 294, 365, 365, 376, 376, 389, 389, 393, 393, 406, 406, 424, 424, 470, 470, 485, 485, 552, 552, 583, 583, 641, 641, 872, 872], "q = (1/2, 1/2, 0)": [-144, -144, 26, 26, 44, 44, 59, 59, 68, 68, 86, 86, 116, 116, 137, 137, 154, 154, 165, 165, 202, 202, 230, 230, 252, 252, 262, 262, 273, 273, 372, 372, 375, 375, 395, 395, 401, 401, 410, 410, 432, 432, 466, 466, 526, 526, 528, 528, 601, 601, 629, 629, 866, 866]}, "dispersion_cm-1": {"(ζ, 0, 0)": {"ζ = 0": [-343, -80, -73, 0, 0, 0, 31, 45, 53, 67, 67, 77, 92, 97, 104, 134, 158, 161, 171, 175, 180, 184, 226, 239, 242, 246, 254, 282, 296, 305, 309, 336, 340, 342, 354, 374, 374, 399, 408, 427, 430, 435, 454, 479, 482, 502, 545, 547, 593, 601, 674, 685, 732, 921], "ζ = 1/2*": [-146, -141, -15, 36, 39, 51, 52, 64, 67, 68, 83, 89, 106, 123, 134, 142, 143, 160, 167, 172, 199, 208, 225, 232, 250, 254, 260, 264, 264, 280, 369, 375, 376, 377, 389, 395, 403, 405, 410, 411, 429, 436, 457, 476, 523, 528, 528, 528, 599, 603, 627, 632, 863, 870], "ζ = 1": [-360, -341, -73, -32, -17, 14, 41, 57, 71, 72, 73, 75, 95, 101, 103, 106, 133, 149, 158, 175, 177, 185, 193, 208, 246, 259, 260, 266, 268, 309, 328, 335, 339, 343, 347, 369, 373, 411, 418, 432, 432, 449, 474, 479, 494, 524, 526, 548, 563, 579, 611, 732, 762, 921]}, "(0, ζ, 0)": {"ζ = 0": [-362, -343, -73, -26, 0, 0, 0, 31, 45, 53, 67, 67, 92, 97, 104, 130, 134, 161, 169, 171, 175, 180, 184, 233, 239, 242, 268, 282, 296, 305, 309, 333, 336, 340, 342, 363, 374, 399, 427, 430, 435, 448, 479, 482, 494, 502, 545, 547, 562, 593, 601, 732, 762, 921], "ζ = 1/2*": [-361, -342, -73, -22, -20, 5, 29, 38, 59, 66, 70, 75, 93, 94, 104, 116, 140, 154, 161, 171, 178, 181, 190, 220, 241, 251, 264, 276, 276, 309, 325, 329, 340, 342, 343, 366, 373, 404, 424, 431, 434, 449, 478, 479, 494, 509, 538, 548, 563, 584, 608, 732, 762, 921], "ζ = 1": [-360, -341, -73, -32, -17, 14, 41, 57, 71, 72, 73, 75, 95, 101, 103, 106, 133, 149, 158, 175, 177, 185, 193, 208, 246, 259, 260, 266, 268, 309, 328, 335, 339, 343, 347, 369, 373, 411, 418, 432, 432, 449, 474, 479, 494, 524, 526, 548, 563, 579, 611, 732, 762, 921]}, "(0, 0, ζ)": {"ζ = 0": [-362, -110, -73, -26, 0, 0, 0, 31, 45, 67, 67, 77, 91, 97, 104, 134, 158, 161, 161, 171, 175, 184, 221, 233, 242, 254, 279, 282, 305, 309, 333, 336, 340, 342, 354, 374, 374, 399, 427, 428, 430, 435, 454, 479, 482, 494, 503, 547, 593, 597, 674, 719, 732, 921], "ζ = 1/4*": [-316, -43, -36, -35, 40, 49, 58, 70, 79, 82, 90, 91, 106, 112, 115, 132, 140, 155, 159, 167, 176, 212, 214, 253, 266, 270, 279, 280, 282, 287, 335, 340, 348, 362, 374, 377, 394, 418, 422, 422, 427, 443, 449, 462, 485, 499, 523, 549, 588, 589, 657, 659, 808, 910], "ζ = 1/2": [-180, -180, 51, 51, 52, 52, 60, 60, 84, 84, 86, 86, 106, 106, 135, 135, 151, 151, 161, 161, 196, 196, 245, 245, 251, 251, 287, 287, 290, 290, 367, 367, 373, 373, 393, 393, 394, 394, 407, 407, 438, 438, 472, 472, 486, 486, 552, 552, 575, 575, 638, 638, 873, 873]}}, "density_of_states": {"bin_width_cm-1": 50, "percent_of_modes": [5, 13, 9, 8, 6, 6, 6, 10, 9, 7, 5, 3, 4, 1, 0, 0, 1, 2, 1], "percent_imaginary": 4.7}, "mean_frequency_cm-1": null, "zero_point_energy_meV_per_atom": null, "vibrational_entropy_J_per_K_mol_atoms": null, "isochoric_heat_capacity_J_per_K_mol_atoms": null}, "measured": ["Measured on Bi2MoO6 (gamma, Pca21): highest zone-centre phonon 853 cm⁻¹ (powder, Raman)."], "structure": {"cell": {"a": 5.374, "b": 16.632, "c": 5.387}, "sites": [["Bi", "8f", 0, 0.1726, 0.4769], ["Mo", "4a", 0, 0, 0], ["O", "8e", 0.25, 0.2499, 0.25], ["O", "8e", 0.25, 0.4813, 0.25], ["O", "8f", 0, 0.1099, 0.0766]], "relaxed_in": "r²SCAN", "starting_structure": "a calculated one from the Materials Project"}, "ground_state": {"method": "r²SCAN", "program": "our DFT code", "energy_above_hull_meV_per_atom": 59, "magnetic_order": "none"}, "notes_on_the_results": {"notes": ["There are imaginary modes at 6 of the 6 wavevectors that were calculated. The lowest calculated mode is 362i cm⁻¹ at Γ. It has 62% of its kinetic energy on O and 38% on Mo, and moves the atoms mostly along a. O moves furthest. So the crystal would distort at 0 K.", "The optical frequencies at Γ are without the shift of the longitudinal modes, which takes none above the highest.", "The sums over the modes don't count as values, since they need every mode to be real. With every imaginary mode, which is 4.7% of all, taken as a real one of the same size, the sums over the zone give a mean frequency of 308 cm⁻¹, a zero-point energy of 57.2 meV per atom, and at 298 K an entropy of 25.1 and a heat capacity of 20.1 J/(K·mol of atoms). The lowest gap in the spectrum runs from 553 to 562 cm⁻¹.", "The remaining notes are on the crystal's structure and ground state.", "The crystal lies 59 meV per atom above another structure of this formula, a measured one (COD 9011351) in space group Pca2_1.", "In r²SCAN, a gap as narrow as this crystal's is often half the real one, or less."]}, "run_times": {"this_property": ["Our DFT code, r²SCAN single point, 76 runs: from 24 s (18 atoms, 256 k-points) to 1.9 min (36 atoms, 128 k-points) on 16 vCPUs (AMD EPYC), summing to 82 min.", "Our DFT code, r²SCAN DFPT permittivity and Born charges with their ground state (18 atoms, 200 k-points, further k-points of its own for the field's response): 73 s on 16 vCPUs (AMD EPYC).", "phonopy, phonon spectrum and thermal properties from given force constants (18 atoms): 13 s on 4 vCPUs (Intel Xeon).", "phonopy, phonon density of states from given force constants (18 atoms): 4 s on 4 vCPUs (Intel Xeon).", "phonopy, phonon dispersion from given force constants (18 atoms): 2 s on 4 vCPUs (Intel Xeon).", "Together these used 22 vCPU-hours."]}}